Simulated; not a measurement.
{"formula": "Ni2SiO4", "space_group": "Pnma", "property": "electric field gradients and quadrupole couplings", "method": {"name": "r²SCAN+U (U = 2.4 eV on Ni)", "program": "our DFT code", "known_error": "In our tests on 74 crystals, none a known magnet or with a U, 83 quadrupole couplings lay typically 10% from the measured ones, but small ones can be far off, and in four salts with nearly degenerate d orbitals Fe's Mössbauer splittings were mostly 1.6 to 3 times too large."}, "notes": ["The gradients are for atoms at rest. Vzz is the tensor's principal value of largest size. A coupling is the size of eQVzz/h, for the isotope's tabulated quadrupole moment Q (Stone, IAEA, INDC(NDS)-0833, 2021). A site's number counts its element's sites in the structure's order.", "The gradients are those of the magnetic state, whose order, uneven filling of the orbitals or slight distortion can give a site a gradient or an asymmetry that the structure's symmetry forbids. Where it makes a site's atoms differ, the largest is given. An NQR line leaves out the hyperfine field of that order, which would split it.", "The remaining notes are on the crystal's structure and ground state.", "In our tests on oxides of divalent Mn or Ni, the gap in r²SCAN with a U was mostly too narrow, by up to 1.8 eV.", "r²SCAN+U can choose the wrong magnetic order, or give one to a crystal that really has none."], "caution": "Some of these results are doubtful; see the notes after them.", "structure": {"cell": {"a": 10.139, "b": 5.92, "c": 4.735}, "sites": [["Ni", "4a", 0, 0, 0], ["Ni", "4c", 0.2268, 0.25, 0.4928], ["Si", "4c", 0.4058, 0.25, 0.9267], ["O", "4c", 0.055, 0.25, 0.7171], ["O", "4c", 0.4065, 0.25, 0.2683], ["O", "8d", 0.163, 0.5301, 0.2744]], "relaxed_in": "r²SCAN+U (U = 2.4 eV on Ni)", "starting_structure": "a measured one from the Crystallography Open Database"}, "values": {"sites": {"Ni1": {"Vzz_1e21_V_per_m2": -0.97, "asymmetry": 0.7, "isotope": "61Ni", "quadrupole_coupling_size_MHz": 3.81, "highest_NQR_line_MHz": 2.05}, "Ni2": {"Vzz_1e21_V_per_m2": -1.17, "asymmetry": 0.45, "isotope": "61Ni", "quadrupole_coupling_size_MHz": 4.57, "highest_NQR_line_MHz": 2.36}, "Si": {"Vzz_1e21_V_per_m2": -1.7, "asymmetry": 0.83}, "O1": {"Vzz_1e21_V_per_m2": -3.04, "asymmetry": 0.64, "Vzz_axis": "along b", "isotope": "17O", "quadrupole_coupling_size_MHz": 1.88, "highest_NQR_line_MHz": 0.527}, "O2": {"Vzz_1e21_V_per_m2": 4.47, "asymmetry": 0.24, "Vzz_axis": "towards a neighbouring Si", "isotope": "17O", "quadrupole_coupling_size_MHz": 2.77, "highest_NQR_line_MHz": 0.822}, "O3": {"Vzz_1e21_V_per_m2": 3.05, "asymmetry": 0.56, "isotope": "17O", "quadrupole_coupling_size_MHz": 1.89, "highest_NQR_line_MHz": 0.536}}}, "ground_state": {"method": "r²SCAN+U", "program": "our DFT code", "energy_above_hull_meV_per_atom": 0, "magnetic_order": "antiferromagnetic"}, "notes_on_the_results": {"notes": ["By Löwdin's projections, O1's p orbital along the axis of Vzz holds 1.79 electrons, and the two across it 1.72 each on average; O2's p orbital along the axis of Vzz holds 1.67 electrons, and the two across it 1.78 each on average; O3's p orbital along the axis of Vzz holds 1.68 electrons, and the two across it 1.77 each on average. These counts move charge from anions to cations, so they compare only between sites with like neighbours, and to about 0.03 electron. So small an imbalance says little about the gradient.", "The gradient at Ni1 and Ni2 is less sure than the known error says. In our repeats of gradients over 0.3 × 10²¹ V/m² that passed our other checks, our DFT code's and VASP's sizes differed by over a quarter at 17 of 48 sites of Ni and 12 of 44 of Ir, against 4% of all others.", "Where the asymmetry is near 1, Vzz's sign and axis say little."]}, "run_times": {"this_property": ["Our DFT code, r²SCAN+U single point with electric field gradients (56 atoms, 72 k-points, spin-polarised): 1.8 min on 16 vCPUs (AMD EPYC).", "Our DFT code, r²SCAN+U single point (56 atoms, 72 k-points, spin-polarised): 2.1 min on 16 vCPUs (AMD EPYC).", "Together these used 61 vCPU-minutes."]}}